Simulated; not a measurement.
{"conductor": "CuAl2 (θ phase)", "space_group": "I4/mcm (140)", "shape": "a free-standing wire along [110]", "atoms_in_the_bare_cut's_repeat": "Al56Cu28", "nominal_diameter_nm_at_r²SCAN's_lattice": 1.35, "series": ["The wires of CuAl2 (θ phase) along [110]", "Conductors' bare wires of about 1.25 nm in diameter"], "about": "The ballistic conductance counts the channels that are open along the current, with the atoms at rest. It's the most that this perfect periodic structure could pass, with ideal contacts, and isn't a resistivity: a real line conducts far less once it's longer than a mean free path, and roughness can scatter its surface's states most.", "method": "Plane-wave PAW DFT in VASP, in r²SCAN, PBEsol and RPBE, at 450 eV, with the datasets Al and Cu, about 11 Å of vacuum and no dipole correction. The structure is r²SCAN's, and in PBEsol and RPBE it's scaled evenly to that method's own bulk volume, without being relaxed again. The self-consistent run, which gives the work function, has a Gaussian smearing of 0.06 eV, and k-points that span 60 Å or more. In its fixed potential we took the bands and their slopes at 24 k-points in r²SCAN, on a mesh that is 3 times as fine near the Fermi level. Our own script then continued each level linearly across its cell of that mesh, found the chemical potential at 300 K, and averaged the number of open channels over the electrons' energies. The bulk's values are calculated likewise, along the same direction. The nominal diameter and cross-section are those of a cylinder that holds the conductor's atoms at the bulk's mean volume for an atom. The excess energy is at 0 K, over as much of the bulk crystal as its atoms make. 1 fΩ m² is 10⁻¹⁵ Ω m², and one quantum is 77.5 µS.", "structure_found_by": "Of the round cuts of about this diameter through the crystal, we took the one that breaks the fewest bonds for its girth and keeps near the formula, by a count of bonds and not by DFT. It keeps r²SCAN's bulk lattice along its axis, in the shortest repeat. PBEsol relaxed all its atoms, both as cut and from a shaken start with no symmetry. The shaken one ended no lower, to within 20 meV, so r²SCAN then relaxed the other. Longer repeats and other packings weren't searched, so it needn't be the lowest form, and a real wire might reconstruct or break up. r²SCAN's relaxation has 0.1 eV of smearing, and k-points that span 40 Å or more. With those it also tried a start with parallel moments and one with mixed signs. No moment of 0.1 μB stayed that lowers the cell by 3 meV, so the final runs start with no spin.", "tests": "Our sums gave free electrons' exact conductance within 1% in one, two and three dimensions, but they can miscount at a node or a small gap, usually upwards, unless the mesh there is very fine. Several metals' bulk conductances are within about 1% of those that a second code, our DFT code, gave by another method, and CoSi's and CuAl2's within 3%. A finer mesh moved most tested bulks' by at most about 1%. In six wires, of Cu, Ru, Mo, NiAl, CoSi and NbAs, a cutoff of 600 eV, 5 Å more vacuum or denser k-points in the self-consistent run moved r²SCAN's conductance by at most 1.3%, its excess energy by 0.2% and its work function by 0.09 eV (2%). Two other settings matter more. ", "lab_check": "The conductance hasn't been checked against measurements. The work functions missed our check, on 24 clean faces of ten elements, in films of 1.5 nm or more, against Derry, Kern and Worth's recommended values (as arXiv:1902.07811 quotes them). On average r²SCAN's were 0.28 eV (5.9%) off, PBEsol's 0.20 eV (4.2%) and RPBE's 0.41 eV (8.7%), mostly too low, where our mark was 5%. Their changes between faces were 38 to 43% off, against a mark of 35%, though about 89% had the right sign.", "results": {"r²SCAN": {"ballistic_conductance_along": {"[110]": {"in_quanta_of_2e2_over_h": 8.14, "per_area_of_the_cross_section_per_fOhm_m2": 0.444, "the_bulk's_per_fOhm_m2": 0.875, "over_the_bulk's": 0.507, "quanta_with_the_chemical_potential_shifted_by_eV": {"-0.2": 7.61, "-0.1": 6.33, "+0.1": 8.5, "+0.2": 5.27}, "conductivity_over_the_bulk's_if_all_states_had_one_lifetime": 0.221}}, "density_of_states_at_the_chemical_potential_per_eV_and_atom_of_the_conductor": 0.396, "the_bulk's_density_of_states": 0.309, "work_function_eV": 4.26, "excess_energy_eV_per_atom": 0.379, "excess_energy_per_nominal_surface_J_m2": 1.42}, "PBEsol": {"lengths_scaled_by": 1.0025, "ballistic_conductance_along": {"[110]": {"in_quanta_of_2e2_over_h": 8.11, "per_area_of_the_cross_section_per_fOhm_m2": 0.44, "the_bulk's_per_fOhm_m2": 0.897, "over_the_bulk's": 0.49, "quanta_with_the_chemical_potential_shifted_by_eV": {"-0.2": 7.85, "-0.1": 7.05, "+0.1": 8.28, "+0.2": 6.01}, "conductivity_over_the_bulk's_if_all_states_had_one_lifetime": 0.203}}, "density_of_states_at_the_chemical_potential_per_eV_and_atom_of_the_conductor": 0.422, "the_bulk's_density_of_states": 0.327, "work_function_eV": 4.27, "excess_energy_eV_per_atom": 0.401, "excess_energy_per_nominal_surface_J_m2": 1.5}, "RPBE": {"lengths_scaled_by": 1.0202, "ballistic_conductance_along": {"[110]": {"in_quanta_of_2e2_over_h": 8.7, "per_area_of_the_cross_section_per_fOhm_m2": 0.455, "the_bulk's_per_fOhm_m2": 0.882, "over_the_bulk's": 0.516, "quanta_with_the_chemical_potential_shifted_by_eV": {"-0.2": 7.78, "-0.1": 7.38, "+0.1": 8.02, "+0.2": 6.5}, "conductivity_over_the_bulk's_if_all_states_had_one_lifetime": 0.216}}, "density_of_states_at_the_chemical_potential_per_eV_and_atom_of_the_conductor": 0.439, "the_bulk's_density_of_states": 0.335, "work_function_eV": 4.14, "excess_energy_eV_per_atom": 0.315, "excess_energy_per_nominal_surface_J_m2": 1.14}}, "agreement_on_the_conductance_per_area": {"[110]": {"range_across_methods_as_percent_of_their_mean": 4, "it_is": "below the bulk's in every method"}}, "inside_the_wire": {"about": "In r²SCAN. The shares of the conductance along [110] weigh each state by its projections on the atoms' spheres, which favour d orbitals.", "a_bond_joins_atoms_of_the_ideal_cut_within_A": 3.06, "percent_of_the_bulk's_bonds_lost": 18, "mean_change_in_a_bond's_length_percent": -0.8, "widest_distance_across_between_nuclei_A": 12.5, "percent_of_atoms_that_lost_a_bond": 60, "percent_of_the_conductance_on_those": 62}, "structure_in_r²SCAN": {"repeat_A": [[8.4783, 0.0, 0.0]], "currents'_directions": {"[110]": [1.0, 0.0, 0.0]}, "atoms_A": [["Al", 2.12, 6.15, 10.884], ["Cu", 4.235, 4.965, 10.179], ["Cu", 0.004, 4.965, 10.179], ["Al", 6.359, 6.15, 9.42], ["Cu", 0.004, 7.336, 10.179], ["Cu", 4.235, 7.335, 10.179], ["Al", 5.026, 6.15, 12.262], ["Al", 7.691, 6.15, 12.262], ["Al", 6.359, 3.723, 10.949], ["Al", 2.12, 3.708, 9.365], ["Al", 3.483, 6.15, 8.083], ["Al", 0.756, 6.15, 8.083], ["Al", 6.359, 8.577, 10.949], ["Al", 0.771, 3.767, 12.283], ["Al", 3.468, 3.767, 12.283], ["Al", 2.12, 8.592, 9.365], ["Al", 2.12, 6.149, 13.623], ["Al", 0.771, 8.533, 12.283], ["Al", 3.468, 8.533, 12.283], ["Al", 7.71, 3.811, 8.119], ["Al", 5.007, 3.811, 8.119], ["Cu", -0.004, 2.583, 10.208], ["Cu", 4.243, 2.583, 10.208], ["Al", 7.71, 8.489, 8.12], ["Al", 5.007, 8.489, 8.12], ["Cu", 4.243, 9.718, 10.208], ["Cu", -0.004, 9.718, 10.208], ["Al", 6.359, 3.8, 13.661], ["Al", 6.359, 6.15, 6.769], ["Cu", 0.027, 4.954, 14.301], ["Cu", 4.212, 4.954, 14.301], ["Al", 6.359, 8.499, 13.662], ["Cu", 4.212, 7.344, 14.301], ["Cu", 0.027, 7.344, 14.301], ["Al", 2.12, 3.472, 6.622], ["Al", 2.12, 1.393, 10.989], ["Al", 2.12, 8.829, 6.622], ["Al", 6.359, 6.15, 15.203], ["Cu", 0.077, 4.868, 5.966], ["Cu", 4.162, 4.868, 5.966], ["Al", 6.359, 1.184, 9.722], ["Cu", 4.163, 7.433, 5.968], ["Cu", 0.077, 7.433, 5.968], ["Al", 4.986, 1.446, 12.387], ["Al", 7.731, 1.446, 12.387], ["Al", 2.12, 10.907, 10.99], ["Al", 6.359, 11.115, 9.722], ["Al", 2.12, 3.853, 15.256], ["Cu", 4.229, 2.495, 14.519], ["Cu", 0.01, 2.495, 14.519], ["Al", 3.541, 1.341, 8.104], ["Al", 0.698, 1.341, 8.104], ["Al", 4.986, 10.853, 12.388], ["Al", 7.731, 10.853, 12.388], ["Al", 2.12, 8.446, 15.256], ["Al", 2.12, 6.151, 5.553], ["Cu", 0.01, 9.804, 14.52], ["Cu", 4.229, 9.804, 14.52], ["Al", 2.12, 1.658, 13.611], ["Al", 3.54, 10.96, 8.104], ["Al", 0.699, 10.96, 8.104], ["Cu", 4.355, 2.47, 6.105], ["Cu", -0.115, 2.47, 6.105], ["Al", 6.359, 3.804, 5.322], ["Cu", 4.158, 0.209, 10.271], ["Cu", 0.082, 0.208, 10.271], ["Al", 2.12, 10.642, 13.612], ["Al", 6.359, 8.498, 5.322], ["Cu", -0.116, 9.831, 6.106], ["Cu", 4.355, 9.831, 6.106], ["Al", 6.359, 1.52, 7.058], ["Al", 0.768, 6.149, 16.51], ["Al", 3.471, 6.149, 16.51], ["Cu", 0.082, 12.091, 10.272], ["Cu", 4.157, 12.091, 10.272], ["Al", 6.359, 10.781, 7.058], ["Al", 5.038, 3.932, 16.421], ["Al", 7.68, 3.932, 16.421], ["Al", 6.359, 1.661, 15.365], ["Al", 5.038, 8.367, 16.421], ["Al", 7.68, 8.366, 16.421], ["Al", 7.62, 6.152, 4.153], ["Al", 5.098, 6.151, 4.153], ["Al", 6.359, 10.638, 15.367]]}, "run_times": ["r²SCAN relaxation of a bulk crystal, in VASP, 2 runs (6 atoms): 89 to 274 s each on 16 vCPUs (AMD EPYC).", "r²SCAN bands of a bulk crystal, in VASP (6 atoms): 454 s on 32 vCPUs (AMD EPYC).", "PBEsol relaxation of a bulk crystal, in VASP, 2 runs (6 atoms): 40 to 126 s each on 16 vCPUs (AMD EPYC).", "PBEsol bands of a bulk crystal, in VASP (6 atoms): 163 s on 32 vCPUs (AMD EPYC).", "RPBE relaxation of a bulk crystal, in VASP, 2 runs (6 atoms): 39 to 134 s each on 16 vCPUs (AMD EPYC).", "RPBE bands of a bulk crystal, in VASP (6 atoms): 176 s on 32 vCPUs (Intel Xeon).", "PBEsol relaxation of a wire, in VASP, 2 runs (84 atoms): 5,637 to 5,966 s each on 32 vCPUs (AMD EPYC, Intel Xeon).", "r²SCAN relaxation of a wire, in VASP (84 atoms): 7,755 s on 32 vCPUs (Intel Xeon).", "r²SCAN single point of a wire, in VASP, 2 runs (84 atoms): 3,979 to 4,984 s each on 32 vCPUs (AMD EPYC, Intel Xeon).", "r²SCAN bands of a wire, in VASP (84 atoms): 8,225 s on 32 vCPUs (AMD EPYC).", "r²SCAN single point of a bulk crystal, in VASP (6 atoms): 346 s on 16 vCPUs (AMD EPYC).", "PBEsol bands of a wire, in VASP (84 atoms): 13,656 s on 32 vCPUs (Intel Xeon).", "PBEsol single point of a bulk crystal, in VASP (6 atoms): 216 s on 16 vCPUs (AMD EPYC).", "RPBE bands of a wire, in VASP (84 atoms): 6,518 s on 32 vCPUs (AMD EPYC).", "RPBE single point of a bulk crystal, in VASP (6 atoms): 80 s on 16 vCPUs (AMD EPYC)."]}